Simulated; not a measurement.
{"film": "amorphous SiO₂ of low density", "guest": "Ti", "method": "Plane-wave PAW DFT in our DFT code, at Γ, in fixed periodic cells with one added atom of the guest. Many starts were proposed by a learned potential, and r²SCAN found every structure here, with a cutoff of 330 eV, coarse grids and a held total spin. Energies are single points at those structures, with a free spin and the program's search for lower electronic states, in r²SCAN, r²SCAN+rVV10 and PBEsol at 570 eV, and in HSE06 and DD-PBE0 at 510 eV. (The cutoffs are smooth, and the program's warnings quote their upper ends, 10% higher.) Another method may prefer another site, spin or path than r²SCAN's. DD-PBE0 is PBE0 with 1/ε∞ of exact exchange, here 0.51. A full shell with a wide gap was tested for a magnetic state only in r²SCAN. There is no spin–orbit coupling, and no thermal or zero-point term. A cell's highest filled and lowest empty Kohn–Sham levels are given where they lie at the guest, shifted for its images, which can put them outside the gap.", "cells": "The film is modelled by 5 periodic cells, with no surface, which were chosen from 12 for a low energy and a wide gap. Each was built from chosen groups, with no dangling bond, by Wooten, Winer and Weaire's bond switching on our own rough springs, at a chosen 1.8 g/cm³, so its chemistry is assumed, and a deposited film has more defects. The learned potential PET-MAD-S 1.6 then relaxed each, with or without a brief anneal, and kept whichever of 60 or more local disturbances lowered it, and r²SCAN+rVV10 relaxed it to zero stress. This record uses 2 of them.", "check_against_measurements": "We found no measured energy of solution or charge level to check these against. Ten ions' bonds in silica, two silicate glasses and As₂Se₃ were a mean of 3.7% from those in X-ray absorption, and mostly too long, which missed our mark of 3%. The measured ions have compensating charges nearby, which these lack, and six are in a glass of another composition.", "known_errors": "Cells scatter by a median 0.14 eV, and in 10 trials another seed's first search moved the stablest energy by a mean of 0.15 eV (each about 6% of a typical one), and at worst by 0.65 eV. In cells four times as large, 9 energies at charge +1 moved by a mean of 0.02 eV (about 1%), 16 at +2 by 0.10 eV (2%), and 10 at higher charges by 0.25 eV (5%), and at worst by 0.53 eV. About a tenth of charged sites have a potential that is centred away from the guest, and can be further off. VASP's r²SCAN, at the same structures, differed from 21 energies of solution by a mean of 0.04 eV (1.5%). A search twice as hard found a site over 0.1 eV lower for 16 of 81 charges, and ended that much higher for 3. Real films have rarer and deeper sites, and other defects, than a few small cells do, and their density may differ.", "film_alone": {"atoms_in_a_cell": {"Si": 36, "O": 72}, "density_g_per_cm3": 1.97, "r²SCAN_permittivity_at_Γ_as_a_median_of_three_cells": {"static": 3.31, "optical": 1.98}, "gap_at_Γ_eV": {"r²SCAN": 6.48, "r²SCAN+rVV10": 6.36, "PBEsol": 5.73, "HSE06": 7.53, "DD-PBE0": 10.99}}, "definitions": "An energy of solution is that of moving one atom from its own crystal (hcp Ti, relaxed in each semilocal method on a dense mesh), or from the vacuum, to the lowest site found in a cell. Any electrons go to or from the middle of that method's gap. A real contact sets another Fermi level, and each eV higher adds the charge × 1 eV, so a negative energy needn't mean that the metal dissolves. A charge is the whole cell's, and needn't be the guest's oxidation state. Its images are corrected by Kumagai and Oba's scheme. Charges from 0 to +2 were tried. A learned potential relaxed over 100 starts in a cell, in its voids and its bonds, and at each charge r²SCAN relaxed the lowest few and some others. The guest replaces no atom, so a slow reaction with the film could end lower. A charge has values only if r²SCAN leaves no loose electron, hole or spin in the film in at least half of the cells, though the film's own bonds may take up or give a pair of electrons. A level under 0 or over the gap lies in a band. Two of the film's atoms count as bonded up to 0.33 Å over their covalent radii's sum, unless both are Si, Ge, B or P and they share two or more N, O or C neighbours. A bond is listed as broken or made only if their distance also changes by over 0.5 Å, and a metal's contacts with metals, Si or Ge aren't listed.", "stablest_charge_at_mid-gap": {"r²SCAN": "+1", "r²SCAN+rVV10": "+1", "PBEsol": "+1", "HSE06": "+1", "DD-PBE0": "+2"}, "its_mean_energy_of_solution_eV": {"from_its_crystal": {"r²SCAN": 1.22, "r²SCAN+rVV10": 1.14, "PBEsol": 1.49}, "from_the_free_atom": {"r²SCAN": -3.42, "r²SCAN+rVV10": -3.74, "PBEsol": -4.34, "HSE06": -3.58, "DD-PBE0": -4.44}}, "references'_moments_μB": {"the_free_atom": {"r²SCAN": 4.0, "r²SCAN+rVV10": 4.0, "PBEsol": 4.0, "HSE06": 2.0, "DD-PBE0": 2.0}}, "mean_charge_levels_over_the_valence_edge_eV": {"r²SCAN": {"+2/+1": 2.81, "+1/0": 4.03}, "r²SCAN+rVV10": {"+2/+1": 2.84, "+1/0": 4.04}, "PBEsol": {"+2/+1": 1.93, "+1/0": 3.97}, "HSE06": {"+2/+1": 3.69, "+1/0": 4.86}, "DD-PBE0": {"+2/+1": 6.52, "+1/0": 6.82}}, "methods_agree_on": {"the_stablest_charge": false, "the_sign_from_its_crystal": true, "the_sign_from_the_free_atom": true}, "by_charge": {"0": {"mean_from_its_crystal_eV": {"r²SCAN": 2.01, "r²SCAN+rVV10": 2.0, "PBEsol": 2.59}, "mean_from_the_free_atom_eV": {"r²SCAN": -2.63, "r²SCAN+rVV10": -2.88, "PBEsol": -3.23, "HSE06": -2.48, "DD-PBE0": -2.08}, "r²SCAN_lowest_sites": {"cell 1": {"from_its_crystal_eV": 1.8, "film's_bonds_changed": {"broken": {"Si–O": 1}}, "neighbours_Å": "O 1.88, O 2.14, O 2.24, O 2.25, O 2.30", "guest's_Bader_charge_e": 1.54, "cell's_moment_μB": 2.0, "guest's_Hirshfeld_moment_μB": 1.74, "highest_filled_level": {"over_the_film's_valence_edge_eV": 4.72, "share_on_the_guest": 0.77}, "lowest_empty_level": {"over_the_film's_valence_edge_eV": 6.27, "share_on_the_guest": 0.79}, "atoms_within_3.6_Å_of_the_guest_xyz": "O -0.86 -1.66 -0.20; O 1.40 0.75 -1.44; O -0.83 1.86 -0.94; O 0.95 1.91 0.70; O -0.54 0.48 2.18; Si 0.86 2.44 -0.99; Si 0.18 1.99 2.10; Si -1.12 -3.01 -0.99; Si 2.34 0.05 -2.56; Si -2.10 2.00 -1.93; Si -1.92 -0.08 2.92; O -3.10 0.00 1.81"}, "cell 2": {"from_its_crystal_eV": 2.22, "film's_bonds_changed": {"broken": {"Si–O": 1}}, "neighbours_Å": "O 1.91, O 2.37, O 2.38, Si 2.56", "guest's_Bader_charge_e": 1.38, "cell's_moment_μB": 2.0, "guest's_Hirshfeld_moment_μB": 1.76, "highest_filled_level": {"over_the_film's_valence_edge_eV": 4.73, "share_on_the_guest": 0.81}, "lowest_empty_level": {"over_the_film's_valence_edge_eV": 6.14, "share_on_the_guest": 0.66}, "atoms_within_3.6_Å_of_the_guest_xyz": "O 0.07 -0.64 1.80; O 2.19 -0.69 -0.61; O -0.27 2.15 -1.00; Si -1.59 -2.00 0.08; O 1.45 2.53 0.77; O -0.61 0.69 -3.03; Si 2.60 -2.07 0.25; Si 0.29 3.32 0.01; Si -0.31 2.24 -2.66; Si -0.11 -1.06 3.32; O -0.93 -3.22 1.03; O 1.48 -3.18 0.01; Si 3.40 0.37 -1.03"}}}, "+1": {"mean_from_its_crystal_eV": {"r²SCAN": 1.22, "r²SCAN+rVV10": 1.14, "PBEsol": 1.49}, "mean_from_the_free_atom_eV": {"r²SCAN": -3.42, "r²SCAN+rVV10": -3.74, "PBEsol": -4.34, "HSE06": -3.58, "DD-PBE0": -3.41}, "r²SCAN_lowest_sites": {"cell 1": {"from_its_crystal_eV": 1.2, "charge_correction_in_that_eV": 0.48, "film's_bonds_changed": {"broken": {"Si–O": 1}}, "neighbours_Å": "O 1.78, O 2.06, O 2.09, O 2.11, O 2.20", "guest's_Bader_charge_e": 2.01, "cell's_moment_μB": 1.0, "guest's_Hirshfeld_moment_μB": 0.94, "highest_filled_level": {"over_the_film's_valence_edge_eV": 1.6, "share_on_the_guest": 0.81}, "lowest_empty_level": {"over_the_film's_valence_edge_eV": 3.1, "share_on_the_guest": 0.77}, "atoms_within_3.6_Å_of_the_guest_xyz": "O -0.72 -1.58 -0.37; O -0.87 1.63 -0.91; O 1.36 0.63 -1.45; O 0.99 1.74 0.66; O -0.56 0.44 2.08; Si 0.83 2.32 -1.04; Si 0.20 1.95 2.08; Si -1.10 -3.03 -1.06; Si -2.13 1.87 -1.95; Si -1.93 -0.14 2.87; Si 2.34 -0.05 -2.60; O -3.08 -0.10 1.75"}, "cell 2": {"from_its_crystal_eV": 1.25, "charge_correction_in_that_eV": 0.49, "film's_bonds_changed": {"broken": {"Si–O": 1}}, "neighbours_Å": "O 1.80, O 2.09, O 2.13, O 2.17, O 2.22, O 2.22", "guest's_Bader_charge_e": 2.0, "cell's_moment_μB": 1.0, "guest's_Hirshfeld_moment_μB": 0.9, "highest_filled_level": {"over_the_film's_valence_edge_eV": 1.7, "share_on_the_guest": 0.79}, "lowest_empty_level": {"over_the_film's_valence_edge_eV": 3.39, "share_on_the_guest": 0.76}, "atoms_within_3.6_Å_of_the_guest_xyz": "O 1.10 1.37 -0.42; O -2.01 0.57 -0.09; O -1.13 -1.38 1.16; O -0.54 0.95 1.87; O -0.03 -1.52 -1.62; O 1.31 -1.55 0.90; Si -2.11 0.13 1.69; Si 0.07 -2.32 1.71; Si -2.88 -0.01 -1.37; Si 2.01 2.48 0.37; Si 0.99 -1.02 -2.89; Si 0.72 1.42 2.84; O 0.43 0.46 -3.20; Si -1.43 -2.47 -1.82; O -2.68 -1.62 -1.30; O 1.69 2.32 1.95; O -2.19 0.57 -2.71; Si 2.95 -1.88 0.86"}}}, "+2": {"mean_from_its_crystal_eV": {"r²SCAN": 1.65, "r²SCAN+rVV10": 1.48, "PBEsol": 2.42}, "mean_from_the_free_atom_eV": {"r²SCAN": -2.99, "r²SCAN+rVV10": -3.4, "PBEsol": -3.4, "HSE06": -3.5, "DD-PBE0": -4.44}, "r²SCAN_lowest_sites": {"cell 1": {"from_its_crystal_eV": 1.75, "charge_correction_in_that_eV": 1.68, "film's_bonds_changed": "none", "neighbours_Å": "O 2.14, O 2.16, O 2.28, O 2.34, O 2.39", "guest's_Bader_charge_e": 1.63, "cell's_moment_μB": 2.0, "guest's_Hirshfeld_moment_μB": 1.79, "highest_filled_level": {"over_the_film's_valence_edge_eV": 0.85, "share_on_the_guest": 0.87}, "lowest_empty_level": {"over_the_film's_valence_edge_eV": 2.48, "share_on_the_guest": 0.85}, "atoms_within_3.6_Å_of_the_guest_xyz": "O -0.88 1.64 1.06; O 1.81 0.43 -1.11; O -0.44 0.32 -2.22; O 0.95 -1.74 1.24; O -2.26 -0.35 0.70; Si 1.16 0.54 -2.65; Si -2.50 1.17 1.22; O -1.43 -2.72 0.72; Si 0.12 -3.17 0.87; Si -2.32 -1.72 1.62; O 3.30 -0.74 0.68; Si 3.40 0.34 -0.51; Si -0.28 2.97 1.92; Si 2.57 -1.71 1.77"}, "cell 2": {"from_its_crystal_eV": 1.55, "charge_correction_in_that_eV": 1.7, "film's_bonds_changed": "none", "neighbours_Å": "O 2.20, O 2.20, O 2.24, O 2.37, O 2.37, O 2.44", "guest's_Bader_charge_e": 1.63, "cell's_moment_μB": 2.0, "guest's_Hirshfeld_moment_μB": 1.76, "highest_filled_level": {"over_the_film's_valence_edge_eV": 0.94, "share_on_the_guest": 0.84}, "lowest_empty_level": {"over_the_film's_valence_edge_eV": 2.56, "share_on_the_guest": 0.83}, "atoms_within_3.6_Å_of_the_guest_xyz": "O -0.57 1.81 -1.12; O -1.68 -1.00 -1.02; O 0.38 -2.19 -0.31; O 1.10 0.20 2.09; O 1.43 0.46 -1.83; O -1.44 -0.10 1.97; Si -0.29 0.89 2.66; Si -1.16 -2.56 -0.77; Si 0.61 1.82 -2.30; O -0.50 2.38 2.07; Si -2.16 2.40 -1.10; Si 1.73 -3.13 0.07; Si -3.14 -0.45 -1.67"}}}}, "doubts": ["The cells are too small for a higher charge, which may be stabler."], "run_times": ["the guest's starting places, by geometry alone, 2 runs: 7 to 9 s each on 4 vCPUs (AMD EPYC 9755).", "relaxations with a learned potential, and not DFT, 12 runs (109 atoms): 6 to 22 s each on one shared H100.", "relaxations at each charge, in r²SCAN at the searches' cutoff, in our DFT code, 2 runs (109 atoms): 138 to 152 s each on one H100.", "single points in r²SCAN, then r²SCAN+rVV10, then PBEsol, with the search for lower states, in our DFT code, 8 runs (108 to 109 atoms): 68 to 433 s each on 8 vCPUs (AMD EPYC, AMD EPYC 9755, Intel Xeon).", "single points in HSE06, then DD-PBE0, with the search for lower states, in our DFT code, 2 runs (108 atoms): 13 to 14 s each on one H200.", "single points in HSE06, then DD-PBE0, with the search for lower states, in our DFT code, 6 runs (109 atoms): 36 to 51 s each on one H100.", "relaxations of the film with the guest taken out, in r²SCAN at the searches' cutoff, in our DFT code, 2 runs (108 atoms): 271 to 395 s each on 4 vCPUs (AMD EPYC 9755).", "the free atom in r²SCAN, in our DFT code (1 atoms): 245 s on 8 vCPUs (AMD EPYC).", "the free atom in r²SCAN+rVV10, in our DFT code (1 atoms): 95 s on 8 vCPUs (AMD EPYC).", "the free atom in PBEsol, in our DFT code (1 atoms): 60 s on 8 vCPUs (AMD EPYC).", "the free atom in HSE06, in our DFT code (1 atoms): 80 s on 8 vCPUs (AMD EPYC).", "the free atom in DD-PBE0, in our DFT code (1 atoms): 2,364 s on 8 vCPUs (AMD EPYC 9755).", "the guest's own crystal, relaxed in r²SCAN, in our DFT code (2 atoms): 14 s on 8 vCPUs (AMD EPYC).", "the guest's own crystal, relaxed in r²SCAN+rVV10, in our DFT code (2 atoms): 18 s on 8 vCPUs (AMD EPYC).", "the guest's own crystal, relaxed in PBEsol, in our DFT code (2 atoms): 10 s on 8 vCPUs (AMD EPYC)."]}